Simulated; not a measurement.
{"formula": "NiZn2In", "space_group": "Cmcm", "property": "relaxed structure and formation energy", "method": {"name": "r²SCAN", "program": "dft", "known_error": "On alloys and other crystals with few anions or none in our tests, it missed measured formation enthalpies by 0.05 eV per atom and volumes by 1.5% on average. Its competing phases and elements may have used any of our builds. Put on one zero, their energies agreed within 0.13 meV per atom in nine of ten, but about one magnetic run in fifty ended in another state."}, "notes": ["A learned potential took the relaxation's first steps, and DFT finished it. No distortion of lower symmetry was looked for, except any that an order of spins or orbitals brings, so the crystal may be unstable against one.", "The hull is built from a list of measured and predicted phases of these elements, in the same method. Most of those were relaxed by a learned potential and then loosely by DFT, which in a few left the potential's cell as it was.", "In our tests the cohesive energies of 22 transition metals missed by 0.4 eV per atom on average, and a compound carries its elements' errors in proportion.", "The states at the Fermi level are averaged over about 0.1 eV.", "The formation energy is relative to ferromagnetic fcc Ni, hcp Zn and tetragonal In.", "Our list of phases has no other structure of this formula, so none was compared."], "values": {"formation_energy_eV_per_atom": -0.1, "energy_above_hull_meV_per_atom": 92, "cohesive_energy_eV_per_atom": 2.6, "band_gap_eV": 0.0, "states_at_fermi_level_per_eV_per_atom": 0.29, "unenhanced_sommerfeld_coefficient_mJ_per_K2_per_mol_of_atoms": 0.69, "density_g_per_cm3": 8.05, "volume_Å3_per_atom": 15.69, "magnetic_order": "none", "dimensions_of_bonding": 3, "is_polar": false, "nearest_neighbours_Å": {"Ni–Zn": 2.48, "Ni–In": 2.58}, "neighbours": {"Ni": "6 Zn (2 at 2.48 and 4 at 2.51 Å) and 3 In (1 at 2.58 and 2 at 2.61 Å)", "Zn": "3 Ni (1 at 2.48 and 2 at 2.51 Å), 4 Zn (2 at 2.67, 1 at 2.82 and 1 at 2.91 Å) and 5 In (3 at 2.96 and 2 at 3.19 Å) [distorted cuboctahedron]", "In": "3 Ni (1 at 2.58 and 2 at 2.61 Å) and 10 Zn (6 at 2.96 and 4 at 3.19 Å)"}, "shortest_distances_of_other_pairs_Å": {"Ni–Ni": 3.82, "In–In": 3.82}, "lowest_mixture_of_other_formulas": [{"formula": "Ni16Zn53", "space_group": "Cmce", "share_of_atoms": 0.563, "formation_energy_eV_per_atom": -0.201, "structure_is_from": "the Materials Project"}, {"formula": "Ni3In7", "space_group": "Im-3m", "share_of_atoms": 0.357, "formation_energy_eV_per_atom": -0.183, "structure_is_from": "the Materials Project"}, {"formula": "Ni2Zn11", "space_group": "I-43m", "share_of_atoms": 0.08, "formation_energy_eV_per_atom": -0.168, "structure_is_from": "the Materials Project"}], "energy_above_that_mixture_meV_per_atom": 92}, "structure": {"cell": {"a": 3.82, "b": 8.727, "c": 7.53}, "sites": [["Ni", "4c", 0, 0.2516, 0.25], ["Zn", "8f", 0, 0.3424, 0.5625], ["In", "4c", 0, 0.9559, 0.25]], "relaxed_in": "r²SCAN", "before_relaxation": {"source": "a calculated one from the Alexandria database", "space_group": "Cmcm", "cell": {"a": 3.799, "b": 8.935, "c": 7.724}, "sites": [["Ni", "4c", 0, 0.2465, 0.25], ["Zn", "8f", 0, 0.346, 0.5577], ["In", "4c", 0, 0.9536, 0.25]]}}, "notes_on_the_results": {"notes": ["No lower state came from starting with parallel spins."]}, "run_times": {"relaxation_and_ground_state": ["The learned potential PET-OMat, first guess at the structure, which DFT may not use (8 atoms): 15 s on 4 vCPUs (AMD EPYC).", "r²SCAN single point, 5 runs (8 atoms): from 10 s (240 k-points, light settings) to 22 s (800 k-points) on 4 vCPUs (AMD EPYC), summing to 74 s.", "r²SCAN relaxation, 2 runs (8 atoms, 6 steps): 13 s (375 k-points) and 14 s (800 k-points) on 16 vCPUs (AMD EPYC).", "r²SCAN single point with band energies (8 atoms, 400 k-points, bands at 292 k-points): 8 s on 16 vCPUs (AMD EPYC).", "Together these used 15 vCPU-minutes."]}}